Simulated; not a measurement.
{"formula": "Al4SiC4", "space_group": "P6_3mc", "property": "point defect", "of": {"defect": "B on C's site", "site": ["C", "2b", "1/3", "2/3", 0.2132]}, "method": {"name": "r²SCAN supercell at one k-point, searched from several starting structures in PBEsol, corrected for its size, and set against HSE06's band edges", "program": "VASP 6.6.1, with our DFT code for the band edges and the permittivity, and pydefect 0.10.1 for the correction", "known_error": "Twenty-four acceptors' levels were 0.26 eV from measured ones on average, and mostly too deep, and localised holes were up to 0.8 eV too deep; formation energies were 0.5 eV off for Schottky and Frenkel pairs, nearly all in halides, and a like calculation of neutral oxygen vacancies was 0.8 eV off."}, "notes": ["Aligned by the mean electrostatic potential, HSE06's valence-band top lies 0.50 eV below r²SCAN's, and its conduction-band bottom 0.03 eV below r²SCAN's, whose gap is 1.47 eV with the supercell's settings. Unless it is said below, a deep level stays put while those edges move, so its depth changes by that edge's shift.", "Only the nearest neighbours are listed, so longer bonds may be left out.", "The remaining notes are on the crystal's structure and ground state.", "The gap in r²SCAN is typically 20 to 30% too narrow, by our tests."], "caution": "Some of these results are doubtful; see the notes after them.", "values": {"host_band_gap_eV": 1.94, "stable_charges": [0, -1], "further_charges_may_be_stable": true, "transition_levels": [{"charges": "0/-1", "above_valence_band_eV": 0.37, "below_conduction_band_eV": 1.57}], "formation_energy_with_fermi_level_at_valence_band_top_eV": {"0": 1.65, "-1": 2.01}, "formation_energy_with_fermi_level_in_mid_gap_eV": 1.04, "growth_for_these_energies": {"favours_the_defect": "most", "chemical_potentials_from_elements_at_0_K_eV": {"B": -0.17, "C": -0.28}, "in_equilibrium_with": ["the phases into which the crystal would decompose, in its place", "solid Al₄C₃ from the Materials Project", "solid Al₃BC from our own calculations", "solid Al₃BC₃ from the Materials Project"]}, "unpaired_electrons": {"0": 1, "-1": 0}}, "structure": {"cell": {"a": 3.276, "c": 21.689}, "sites": [["Al", "2a", 0, 0, 0], ["Al", "2b", "1/3", "2/3", 0.0849], ["Al", "2b", "1/3", "2/3", 0.3035], ["Al", "2b", "1/3", "2/3", 0.8956], ["Si", "2a", 0, 0, 0.1858], ["C", "2a", 0, 0, 0.1], ["C", "2a", 0, 0, 0.3488], ["C", "2b", "1/3", "2/3", 0.2132], ["C", "2b", "1/3", "2/3", 0.9836]], "relaxed_in": "r²SCAN", "starting_structure": "a measured one from the Crystallography Open Database"}, "ground_state": {"method": "r²SCAN", "program": "our DFT code", "energy_above_hull_meV_per_atom": 51, "magnetic_order": "none"}, "notes_on_the_results": {"notes": ["Charges from +1 to −1 were calculated, in a supercell of 126 atoms whose images lie 8.7 Å apart. There, at one mean-value k-point, away from Γ, VASP relaxed ten defect structures with PBEsol, and then, with r²SCAN, the best at each charge that the defect held. A relaxation stops, often at its first step in the second functional, once it is predicted to gain under 4 meV more in the first or 8 meV in the second, and that gain is counted. One that runs out of steps may have up to 50 meV left. The size correction (after Kumagai and Oba) uses a static permittivity of 13.6 to 16.2 by axis. Of three sites it is on the one that is lowest at a charge of −1, by 1.67 and 1.84 eV in PBEsol. Its other charges were started only there, and on another site its levels may differ. Of the four sites that C has, only three were calculated.", "At the level (0/−1) the hole is localised on and around one B (one with 2 Al and 3 Si neighbours), though it is at the point of spreading. Its energy is taken from the orbital that it empties, in the distorted cell with that orbital filled, since r²SCAN would spread it out, and moves with the valence-band top from r²SCAN to HSE06. In our tests holes that spread this far over their neighbours came out 0.2 to 0.3 eV too deep in a cell of the usual size. It isn't known whether the defect can turn positive, since no starting structure put a second hole into the first one's distortion.", "At a charge of −1, it has 2 Al at 2.01 to 2.45 Å and 3 Si at 2.02 Å, where C had 1 Al at 1.96 Å and 3 Si at 1.98 Å. At a charge of 0 the defect has the localised hole. 16% of its orbital is on one B, with 13% on one C nearby. The B's 2 bonds to Al, of 2.01 to 2.45 Å, lengthen by between 0.02 and 0.19 Å, and its 3 bonds to Si, of 2.02 Å, change by between −0.01 and +0.04 Å.", "These energies put the crystal 51 meV per atom above its competing phases of other formulas, so it is taken as level with them, which narrows the chemical potentials' range or fixes them.", "The following capture's numbers are only for information, and aren't settled, since the carrier is loosely trapped, and in GaN such a one's emission came out 0.8 eV too low. At a charge of 0 the defect can capture an electron from the conduction-band bottom, which frees 1.57 eV. The atoms then move, by 1.3 amu^½ Å in mass-weighted distance, and give 0.29 eV to phonons, so the emission peaks at 1.28 eV. Of that relaxation, 0.07 eV is the correction for the cell's size, mostly for the ions' polarisation beyond it. The motion and its forces are only those within the cell. By the forces that set off that motion, the phonons' mean energy is 74 meV, and so the Huang–Rhys factor is 3.9. That makes the band 0.35 eV wide at half its height in the cold, and 0.37 eV at 300 K. The two states' parabolas cross 1.4 eV up, which is the classical barrier to capture without light. Any error in HSE06's gap passes into these energies.", "No growth is in equilibrium with so unstable a crystal. Its own atoms' chemical potentials are on average 0.05 eV higher than those that are used, and one element's may be many times that, which would shift the formation energies, but not the levels.", "The remaining notes are on the crystal's structure and ground state.", "Learned potentials relaxed some other structures of this formula and put them higher, and DFT didn't calculate them, so one may still be lower."]}, "run_times": {"this_property": ["Our DFT code, r²SCAN single point (18 atoms, 98 k-points): 9 s on 4 vCPUs (Intel Xeon).", "Our DFT code, HSE06 single point (18 atoms, 128 k-points): 42 s on 16 vCPUs (AMD EPYC).", "Our DFT code, r²SCAN single point with band energies (18 atoms, 162 k-points, bands at 4 k-points): 12 s on 4 vCPUs (AMD EPYC).", "Our DFT code, r²SCAN DFPT Γ-point phonons, permittivity and Born charges with their ground state (18 atoms, 128 k-points, further k-points of its own for the field's response): 30 s on 16 vCPUs (AMD EPYC).", "pydefect, finite-size charge corrections, 15 runs: 2 to 5 s each on 4 vCPUs (AMD EPYC), summing to 48 s.", "Its runs, timed or not, include those on the perfect crystal, and any on an element, but not those behind its hull of competing phases."]}}